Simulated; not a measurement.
{"material": "P6₃/mmc La(0001) on P6₃/mmc VP(10-10)", "family": "joints between two conductors", "design": {"substrate": "VP", "film": "La", "fit": 1}, "method": "One abrupt interface between two stoichiometric slabs in vacuum, at 0 K, with the film strained to the substrate. Indices are on the axes of each space group's standard setting. Each crystal was relaxed beforehand in r²SCAN+rVV10 in VASP. The learned potential PET-MAD ranked its faces and endings, and with D3 chose the arrangement, and but for magnetic metals and some other magnets set the film's thinning and inner displacements and each slab's far face, which DFT holds as they are. r²SCAN+rVV10 in our DFT code (PAW, 480 eV, dipole correction) relaxed up to 6 Å on each side of the interface, and the same atoms of each slab alone, for up to three pairs of endings. The values are those of the pair with the highest work of separation less the cost of its two cuts, which is the potential's less what the bare slabs gain in DFT.", "check_against_measurements": {"summary": "The works were compared with published values for 30 pairs. The 6 pairs of solid elements, whose values rest on estimated surface energies, were 0.27 J/m² off (root mean square), but the 24 of a metal on a carbide, nitride or boride, mostly measured as liquid drops and then raised by 28% (the median by which the solid metals' calculated surface energies exceed their liquids' measured surface tensions), were 1.3 J/m² too high on average, and their differences hardly beat predicting none (1.15 against 1.26 J/m²). The work functions of 41 faces, nearly all of elements, were 0.31 eV off, and 0.11 eV too low on average. Works between other compounds, and the distance, are unchecked. About a fifth of the library was added after this comparison: most of its magnets, ordered alloys and semimetals, every crystal of over 24 atoms, and those with Pr, Nd or a noble gas.", "properties": {"work of separation": {"bar": "missed, with an error in a change of 1.18 J/m², against a bar of 0.45 and 1.44 for predicting no change", "least_change_taken_as_resolved": "1.45 J/m²"}, "contact potential": {"bar": "missed, with an error in a change of 0.41 eV, against a bar of 0.30 and 0.82 for predicting no change", "least_change_taken_as_resolved": "0.45 eV"}}}, "warnings": ["Nothing tests how far the two crystals would react in time, or whether this interface could be grown. Other faces, endings or oxygen contents can give very different values."], "caution": "Some of these results are doubtful; see the notes after them.", "substrate": {"formula": "VP", "space_group": "P6_3/mmc", "lattice_lengths_A": [3.137, 3.137, 6.195], "face": "(10-10)", "cells_in_the_ending": 1, "outer_planes_before_relaxing": "P, V₂ at 0.9 Å, P at 1.8 Å, P at 2.7 Å", "on_the_relaxed_bare_face": "each element's outermost atom lies at a depth of 0.0 Å for P and 1.0 Å for V", "bare_work_function_eV": 4.9}, "film": {"formula": "La", "space_group": "P6_3/mmc", "lattice_lengths_A": [3.75, 3.75, 11.956], "face": "(0001)", "cells_in_the_ending": 1, "outer_planes_before_relaxing": "La, La at 3.0 Å", "note": "The lattice lengths are the unstrained crystal's, and the bare levels the strained film's.", "bare_work_function_eV": 3.44}, "fit": "10 cells of La(0001) on 6 of VP(10-10), with [1-100] along [1-210], in 116.6 Å² and 160 atoms; the film is strained by −0.9% and −3.4% in the plane and +2.9% along its normal", "values": {"work_of_separation_J_per_m2": 2.78, "shortest_distance_across_A": 2.85, "contact_potential_eV": -1.46}, "standard_errors": {}, "definitions": {"work_of_separation_J_per_m2": "The energy to part the interface into two relaxed slabs, with the film still strained.", "shortest_distance_across_A": "The shortest distance between an atom of the substrate and one of the film.", "contact_potential_eV": "The film's work function less the substrate's, on the bare faces that join."}, "search": ["the learned potential PET-MAD, with D3's dispersion, relaxed 32 placings, and has a work of separation of 2.84 J/m² for this one", "VP ends, before relaxing and in one cell of its face, in P, V₂ at 0.9 Å, P at 1.8 Å, P at 2.7 Å", "La ends, before relaxing and in one cell of its face, in La, La at 3.0 Å"], "other_endings": [], "bonding": "shortest distance across 2.85 Å (La–P, the film's atom first); contacts within 1.17 times their covalent radii and 0.7 Å of both atoms' shortest: La–P 19.7 per nm² at 2.85–3.50 Å, La–V 15.4 per nm² at 2.86–3.36 Å", "structure": {"cell_A": [[6.275, 0.0, 0.0], [0.0, 18.586, 0.0], [0.0, 0.0, 38.4]], "symbols": "P V V P P V V P P V V P P V V P P V V P P V V P P V V P P V V P P V V P P V V P P V V P P V V P P V V P P V V P P V V P P V V P P V V P P V V P P V V P P V V P P V V P P V V P P V V P P V V P P V V P P V V P P V V P P V V P P V V P P V V P La La La La La La La La La La La La La La La La La La La La La La La La La La La La La La La La La La La La La La La La", "substrate_atoms": 120, "positions_from_the_learned_potential_A": [[1.57, 1.55, 7.46], [6.27, 0.1, 8.53], [6.27, 2.99, 8.53], [1.57, 4.65, 9.21], [0.0, 1.55, 10.29], [1.57, 18.56, 11.13], [1.57, 3.12, 11.13], [3.14, 4.65, 12.03], [1.57, 1.55, 12.92], [0.0, 0.0, 13.83], [0.0, 3.1, 13.83], [1.57, 4.65, 14.73], [0.0, 1.55, 15.63], [1.57, 0.02, 16.51], [1.58, 3.07, 16.51], [3.14, 4.61, 17.41], [1.58, 1.55, 18.44], [0.02, 18.51, 19.22], [0.0, 3.19, 19.04], [1.54, 4.64, 20.22], [1.57, 7.74, 7.46], [6.27, 6.3, 8.53], [6.27, 9.19, 8.53], [1.57, 10.84, 9.21], [0.0, 7.74, 10.29], [1.57, 6.17, 11.13], [1.57, 9.31, 11.13], [3.14, 10.84, 12.03], [1.57, 7.74, 12.92], [0.0, 6.2, 13.83], [0.0, 9.29, 13.83], [1.57, 10.84, 14.73], [0.0, 7.75, 15.63], [1.58, 6.21, 16.52], [1.57, 9.28, 16.52], [3.14, 10.85, 17.38], [1.58, 7.74, 18.42], [6.27, 6.13, 19.04], [0.02, 9.36, 19.14], [1.55, 10.88, 20.22], [1.57, 13.94, 7.46], [6.27, 12.5, 8.53], [6.27, 15.38, 8.53], [1.57, 17.04, 9.21], [0.0, 13.94, 10.29], [1.57, 12.37, 11.13], [1.57, 15.51, 11.13], [3.14, 17.04, 12.03], [1.57, 13.94, 12.92], [0.0, 12.39, 13.83], [0.0, 15.49, 13.83], [1.57, 17.04, 14.73], [6.27, 13.94, 15.63], [1.56, 12.4, 16.52], [1.56, 15.47, 16.52], [3.14, 17.04, 17.31], [1.55, 13.93, 18.38], [6.24, 12.32, 19.13], [0.01, 15.58, 19.15], [1.64, 16.97, 20.26], [4.7, 1.55, 7.46], [3.13, 0.1, 8.53], [3.13, 2.99, 8.53], [4.7, 4.65, 9.21], [3.14, 1.55, 10.29], [4.7, 18.56, 11.13], [4.7, 3.12, 11.13], [6.27, 4.65, 12.03], [4.71, 1.55, 12.92], [3.14, 0.0, 13.83], [3.14, 3.1, 13.83], [4.71, 4.65, 14.73], [3.14, 1.55, 15.63], [4.72, 0.02, 16.51], [4.7, 3.07, 16.52], [0.01, 4.65, 17.31], [4.72, 1.54, 18.44], [3.14, 18.49, 19.05], [3.16, 3.17, 19.21], [4.78, 4.71, 20.26], [4.7, 7.74, 7.46], [3.13, 6.3, 8.53], [3.13, 9.19, 8.53], [4.7, 10.84, 9.21], [3.14, 7.74, 10.29], [4.7, 6.17, 11.13], [4.7, 9.31, 11.13], [6.27, 10.84, 12.03], [4.71, 7.74, 12.92], [3.14, 6.2, 13.83], [3.14, 9.29, 13.83], [4.71, 10.84, 14.73], [3.14, 7.75, 15.63], [4.69, 6.21, 16.52], [4.7, 9.28, 16.52], [6.27, 10.84, 17.38], [4.69, 7.76, 18.39], [3.15, 6.1, 19.15], [3.1, 9.38, 19.14], [4.69, 10.81, 20.23], [4.7, 13.94, 7.46], [3.13, 12.5, 8.53], [3.13, 15.38, 8.53], [4.7, 17.04, 9.21], [3.14, 13.94, 10.29], [4.7, 12.37, 11.13], [4.7, 15.51, 11.13], [6.27, 17.04, 12.03], [4.71, 13.94, 12.92], [3.14, 12.39, 13.83], [3.14, 15.49, 13.83], [4.71, 17.04, 14.73], [3.14, 13.94, 15.63], [4.7, 12.4, 16.52], [4.72, 15.48, 16.52], [0.01, 17.07, 17.41], [4.72, 13.95, 18.42], [3.15, 12.32, 19.14], [3.13, 15.56, 19.04], [4.67, 17.03, 20.22], [0.35, 11.81, 30.94], [4.61, 11.82, 28.11], [5.04, 13.68, 24.85], [3.12, 11.17, 22.63], [0.35, 15.53, 30.94], [4.61, 15.53, 28.11], [4.44, 17.25, 25.21], [4.59, 14.37, 21.54], [3.49, 13.67, 30.94], [1.47, 13.68, 28.11], [1.84, 15.44, 24.85], [1.52, 13.85, 21.4], [0.35, 0.66, 30.94], [4.61, 0.66, 28.11], [4.65, 2.21, 25.08], [3.21, 0.28, 21.99], [3.49, 17.39, 30.94], [1.47, 17.39, 28.11], [1.52, 0.95, 25.07], [0.06, 17.23, 22.63], [0.35, 4.38, 30.94], [4.61, 4.38, 28.11], [4.95, 6.44, 24.89], [3.22, 4.44, 22.63], [3.49, 2.52, 30.94], [1.47, 2.52, 28.11], [1.26, 4.48, 25.18], [0.08, 2.77, 21.94], [0.35, 8.09, 30.94], [4.61, 8.1, 28.11], [4.68, 9.86, 25.52], [4.64, 7.84, 21.41], [3.49, 6.24, 30.94], [1.47, 6.24, 28.11], [1.88, 8.01, 24.88], [1.45, 7.3, 21.54], [3.49, 9.95, 30.94], [1.47, 9.96, 28.11], [1.55, 11.93, 25.52], [6.27, 10.49, 22.64]], "relaxed_positions_A": [[1.57, 1.55, 7.46], [6.27, 0.1, 8.53], [6.27, 2.99, 8.53], [1.57, 4.65, 9.21], [0.0, 1.55, 10.29], [1.57, 18.56, 11.13], [1.57, 3.12, 11.13], [3.14, 4.65, 12.03], [1.57, 1.55, 12.92], [0.0, 0.0, 13.83], [0.0, 3.1, 13.83], [1.57, 4.65, 14.73], [0.0, 1.55, 15.64], [1.56, 0.02, 16.55], [1.58, 3.08, 16.55], [3.14, 4.62, 17.44], [1.57, 1.55, 18.48], [0.01, 18.52, 19.26], [-0.01, 3.19, 19.1], [1.56, 4.68, 20.28], [1.57, 7.74, 7.46], [6.27, 6.3, 8.53], [6.27, 9.19, 8.53], [1.57, 10.84, 9.21], [0.0, 7.74, 10.29], [1.57, 6.17, 11.13], [1.57, 9.31, 11.13], [3.14, 10.84, 12.03], [1.57, 7.74, 12.92], [0.0, 6.2, 13.83], [0.0, 9.29, 13.83], [1.57, 10.84, 14.73], [0.0, 7.75, 15.64], [1.58, 6.2, 16.54], [1.57, 9.28, 16.55], [3.14, 10.84, 17.42], [1.58, 7.75, 18.4], [6.27, 6.14, 19.1], [0.01, 9.35, 19.19], [1.57, 10.88, 20.28], [1.57, 13.94, 7.46], [6.27, 12.5, 8.53], [6.27, 15.38, 8.53], [1.57, 17.04, 9.21], [0.0, 13.94, 10.29], [1.57, 12.37, 11.13], [1.57, 15.51, 11.13], [3.14, 17.04, 12.03], [1.57, 13.94, 12.92], [0.0, 12.39, 13.83], [0.0, 15.49, 13.83], [1.57, 17.04, 14.73], [6.28, 13.94, 15.64], [1.57, 12.4, 16.54], [1.56, 15.48, 16.54], [3.14, 17.03, 17.36], [1.56, 13.93, 18.39], [6.26, 12.33, 19.17], [0.01, 15.55, 19.18], [1.6, 16.99, 20.3], [4.7, 1.55, 7.46], [3.13, 0.1, 8.53], [3.13, 2.99, 8.53], [4.7, 4.65, 9.21], [3.14, 1.55, 10.29], [4.7, 18.56, 11.13], [4.7, 3.12, 11.13], [6.27, 4.65, 12.03], [4.71, 1.55, 12.92], [3.14, 0.0, 13.83], [3.14, 3.1, 13.83], [4.71, 4.65, 14.73], [3.14, 1.55, 15.64], [4.72, 0.02, 16.55], [4.7, 3.08, 16.55], [0.0, 4.65, 17.36], [4.71, 1.54, 18.48], [3.13, 18.49, 19.1], [3.15, 3.16, 19.26], [4.74, 4.69, 20.29], [4.7, 7.74, 7.46], [3.13, 6.3, 8.53], [3.13, 9.19, 8.53], [4.7, 10.84, 9.21], [3.14, 7.74, 10.29], [4.7, 6.17, 11.13], [4.7, 9.31, 11.13], [6.27, 10.84, 12.03], [4.71, 7.74, 12.92], [3.14, 6.2, 13.83], [3.14, 9.29, 13.83], [4.71, 10.84, 14.73], [3.14, 7.75, 15.64], [4.7, 6.21, 16.54], [4.7, 9.29, 16.54], [6.28, 10.84, 17.42], [4.7, 7.76, 18.39], [3.15, 6.14, 19.18], [3.12, 9.36, 19.18], [4.71, 10.81, 20.29], [4.7, 13.94, 7.46], [3.13, 12.5, 8.53], [3.13, 15.38, 8.53], [4.7, 17.04, 9.21], [3.14, 13.94, 10.29], [4.7, 12.37, 11.13], [4.7, 15.51, 11.13], [6.27, 17.04, 12.03], [4.71, 13.94, 12.92], [3.14, 12.39, 13.83], [3.14, 15.49, 13.83], [4.71, 17.04, 14.73], [3.14, 13.94, 15.64], [4.71, 12.4, 16.55], [4.72, 15.48, 16.54], [0.0, 17.06, 17.44], [4.72, 13.93, 18.4], [3.14, 12.34, 19.19], [3.13, 15.54, 19.1], [4.7, 17.0, 20.28], [-0.79, 11.86, 31.12], [3.47, 11.87, 28.29], [4.49, 13.71, 25.3], [3.16, 11.07, 22.68], [-0.79, 15.58, 31.12], [3.47, 15.58, 28.29], [4.18, 17.43, 25.34], [4.67, 14.11, 21.46], [2.34, 13.72, 31.12], [0.33, 13.72, 28.29], [1.34, 15.49, 25.33], [1.61, 13.98, 21.45], [-0.79, 0.71, 31.12], [3.47, 0.71, 28.29], [4.4, 2.39, 25.25], [3.21, 0.3, 21.95], [2.34, 17.44, 31.12], [0.33, 17.44, 28.29], [1.25, 0.91, 25.23], [0.05, 17.16, 22.68], [-0.79, 4.43, 31.12], [3.47, 4.43, 28.29], [4.46, 6.45, 25.28], [3.2, 4.52, 22.68], [2.34, 2.57, 31.12], [0.33, 2.57, 28.29], [1.02, 4.46, 25.3], [0.07, 2.8, 21.93], [-0.79, 8.14, 31.12], [3.47, 8.15, 28.29], [4.33, 9.93, 25.48], [4.74, 7.74, 21.43], [2.34, 6.29, 31.12], [0.33, 6.29, 28.29], [1.36, 8.1, 25.33], [1.52, 7.52, 21.48], [2.34, 10.0, 31.12], [0.33, 10.01, 28.29], [1.24, 12.04, 25.4], [6.33, 10.56, 22.7]], "largest_force_eV_per_A": 0.062}, "notes_on_the_results": {"warnings": ["The joined cell has rearranged, moving an atom of La in La by 2.3 Å, and another search could end elsewhere.", "Alone, the slab of La has rearranged, moving an atom of La by 1.7 Å. Its bare levels are that slab's, and the work is measured against it."]}, "run_times": ["structure search with the learned potential PET-MAD and D3 (160 atoms): 415 s on 16 vCPUs (AMD EPYC).", "r²SCAN+rVV10 relaxation of a slab in our DFT code, 3 runs (120 to 160 atoms): 303 to 3,605 s each on 16 vCPUs (AMD EPYC).", "r²SCAN+rVV10 single point of a slab in our DFT code, 2 runs (120 to 160 atoms): 149 to 410 s each on 16 vCPUs (AMD EPYC, Intel Xeon).", "r²SCAN+rVV10 relaxation of a slab in our DFT code, 2 runs (40 atoms): 455 to 1,591 s each on 16 vCPUs (AMD EPYC).", "r²SCAN+rVV10 single point of a slab in our DFT code (40 atoms): 133 s on 16 vCPUs (AMD EPYC)."]}